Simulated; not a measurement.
{"formula": "AgPb(BF4)F2", "space_group": "P1", "property": "refractive index and optical absorption", "method": {"name": "r²SCAN+rVV10 by independent particles, moved to HSE06's gap, without excitons, local fields, phonons or spin–orbit coupling", "program": "dft", "known_error": "In our tests on 54 crystals with direct gaps over 1.2 eV, it missed the refractive index measured below the gap by 3% on average, while Abbe numbers were about a quarter too high, and absorption near the edge was often only half the measured."}, "notes": ["If p, d or f levels of Pb form a band edge, spin–orbit coupling mixes them, which can brighten a weak or forbidden transition, though not one that parity forbids, and can shrink the spread between polarisations.", "The onsets share the error of HSE06's gap. In our tests on ten halides of Tl or Pb, HSE06 without spin–orbit coupling missed the measured gap by 0.3 eV on average, either way.", "In our tests on five halides of Tl or Pb, HSE06's gap with the coupling was 0.4 to 1.0 eV narrower than the measured one.", "Coordinates of k are in the reciprocal axes of the conventional cell.", "The remaining notes are on the crystal's structure and ground state.", "r²SCAN+rVV10 puts Cu's and Ag's filled d levels too high, so such a compound's gap is typically 1 to 2 eV too narrow, and can close.", "With spin–orbit coupling a gap in r²SCAN+rVV10 is usually too narrow, so it needn't be nearer the real one than the gap without."], "caution": "Some of these results are doubtful; see the notes after them.", "structure": {"cell": {"a": 4.401, "b": 4.971, "c": 6.885, "alpha": 68.86, "beta": 72.73, "gamma": 89.51}, "sites": [["Ag", "1a", 0, 0, 0], ["Pb", "1a", 0.7179, 0.2703, 0.4635], ["B", "1a", 0.5657, 0.5317, 0.9497], ["F", "1a", 0.138, 0.173, 0.6233], ["F", "1a", 0.3457, 0.4394, 0.1617], ["F", "1a", 0.5199, 0.3491, 0.8452], ["F", "1a", 0.5281, 0.8172, 0.8305], ["F", "1a", 0.7761, 0.8706, 0.3595], ["F", "1a", 0.8749, 0.5197, -0.0319]], "relaxed_in": "r²SCAN+rVV10", "starting_structure": "a calculated one from the Alexandria database"}, "values": {"refractive_index_at_long_wavelengths": 1.59, "electronic_permittivity": 2.52, "refractive_index_at_589_nm": 1.61, "refractive_index_at_589_nm_by_polarisation": {"nearly perpendicular to the ab plane": 1.59, "at 5° from a": 1.61, "at 9° from b": 1.62}, "birefringence_at_long_wavelengths": 0.032, "birefringence_at_589_nm": 0.036, "abbe_number": 48, "onset_of_direct_absorption_at_1_per_μm_eV": 5.31, "onset_above_band_gap_eV": 0.35, "onset_of_direct_absorption_at_10_per_μm_eV": 6.49, "direct_absorption_at_589_nm_per_μm": 0, "efficiency_of_an_ideal_solar_cell_0.5_μm_thick_by_direct_absorption_percent": 0.0}, "ground_state": {"method": "r²SCAN+rVV10", "program": "dft", "energy_above_hull_meV_per_atom": 60, "magnetic_order": "none"}, "notes_on_the_results": {"notes": ["Every transition is moved up by 1.41 eV, which makes the least direct gap 5.30 eV, as in HSE06. The band gap in HSE06 is 4.97 eV, and without phonons nothing is absorbed between the two.", "The transition across r²SCAN+rVV10's least direct gap, at the zone-boundary point k = (0, 0.5, 0), is weak: its Kane energy 2|p|²/m is 0.24 eV, as a mean over polarisations. The first transition at that point whose mean Kane energy is 1 eV or more lies 1.82 eV higher.", "Some polarisation reaches 1 per μm at 5.30 eV, and at 5.43 eV all of them do, a spread of 0.14 eV. The first polarisation lies at 8° from b and the last at 27° from c, 89° apart.", "Up to 12 eV, the mean ε₂, smoothed by 0.1 eV, has 6 peaks, of which the lowest in energy and the most prominent are 0.85 at 6.6 eV, 2.2 at 8.0 eV, 2.1 at 9.4 eV and 2.1 at 10.1 eV.", "Spin–orbit coupling, which is left out, narrows the least direct gap by 0.52 eV, and may move the onsets by as much."]}, "run_times": {"this_property": ["HSE06 single point with band energies (9 atoms, 48 k-points, bands at 4 k-points): 16 s on 16 vCPUs (Intel Xeon).", "r²SCAN+rVV10 single point with independent-particle optics (9 atoms, 144 k-points, 68 bands, k·p interpolation between the k-points): 69 s on 4 vCPUs (Intel Xeon).", "r²SCAN+rVV10 single point with independent-particle optics (9 atoms, 144 k-points, 1 k-point for the optics, 17 empty bands): 46 s on 4 vCPUs (Intel Xeon).", "Together these used 12 vCPU-minutes."]}}